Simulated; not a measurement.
{"formula": "Li2MoO3", "space_group": "C2/m", "property": "Bader charges", "method": {"name": "r²SCAN+U (U = 2.7 eV on Mo), with Bader's analysis of the density", "program": "our DFT code", "known_error": "In our tests on over 100 crystals, our DFT code's and VASP's mean charges of an element differed by 0.01 e in the median, and by about 0.3 e at most, in perchlorates, where our DFT code's match a calculation with all the electrons."}, "notes": ["A Bader charge is not an oxidation state: in a salt it's usually smaller, and in an alloy it also counts how the atoms share the space.", "Our own script averages the atoms' charges, and gives any maximum of the density on a bond between two like atoms of a non-metal or metalloid to those atoms.", "The remaining notes are on the crystal's structure and ground state.", "The gap in r²SCAN+U may be too narrow, but a U on Mo or W can also open a gap in a crystal that is really a metal.", "r²SCAN+U can choose the wrong magnetic order, or give one to a crystal that really has none."], "caution": "The crystal's structure or ground state is in some doubt; see the notes after the results.", "values": {"mean_charges_e": {"Li": 0.9, "Mo": 2.25, "O": -1.35}, "mean_basin_volumes_Å3": {"Li": 3.0, "Mo": 10.3, "O": 13.3}}, "structure": {"cell": {"a": 5.159, "b": 8.881, "c": 5.217, "beta": 110.19}, "sites": [["Li", "2a", 0, 0, 0], ["Li", "2d", 0, 0.5, 0.5], ["Li", "4g", 0, 0.3437, 0], ["Mo", "4h", 0, 0.1751, 0.5], ["O", "4i", 0.2283, 0, 0.725], ["O", "8j", 0.2448, 0.3264, 0.744]], "relaxed_in": "r²SCAN+U (U = 2.7 eV on Mo)", "starting_structure": "a calculated one from the Materials Project"}, "ground_state": {"method": "r²SCAN+U", "program": "our DFT code", "energy_above_hull_meV_per_atom": 11, "magnetic_order": "antiferromagnetic"}, "notes_on_the_results": {"notes": ["The remaining notes are on the crystal's structure and ground state.", "The crystal's relaxation began in space group P-1 with 12 atoms in the primitive cell, and ended within 0.03 Å of the higher symmetry of space group C2/m.", "A U works against bonds between atoms of Mo or W, and favours moments in their place. In this crystal, atoms of Mo or W have moments, and their polyhedra share edges or faces. Not all such neighbours really bond. But if these do, their moments, their couplings and the gap may be false, and a form with shorter bonds may be more stable. An oxide may also seem much more stable than it is: of 36 with such moments, the U lowered the energy above the hull in 28, and by over 100 meV per atom in 11."]}, "run_times": {"this_property": ["Our DFT code, r²SCAN+U single point with Bader charges (24 atoms, 192 k-points, spin-polarised): 47 s on 16 vCPUs (AMD EPYC)."]}}